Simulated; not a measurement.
{"formula": "Mg4Pt3Au", "space_group": "P4/mmm", "property": "surface energy and work function", "of": {"face": "(1 0 0)", "terminations": ["Mg (out of 4 Mg), with PtAu (out of Pt3Au) at 1.51 Å and 4 Mg at 3.02 Å beneath it as cut", "2 Pt (out of Pt3Au), with 3 Mg (out of 4 Mg) at 1.51 Å and Pt3Au at 3.02 Å beneath it as cut"]}, "method": {"name": "r²SCAN on a slab", "program": "dft", "known_error": "In our r²SCAN tests, work functions were 0.2 eV too low on average and up to 0.7 (37 faces of 16 crystals), and five elements' mean surface energies within 21% of measurement; compounds' are untested."}, "notes": ["The surface stress is rough: in our test on one face of a metal, it went from 0.8 to 1.9 N/m with the mesh and the thickness.", "The cut isn't flat, but goes round some atoms.", "The slab's two sides differ, so its energy and stress are their means, and any pair of numbers is in the order of the terminations.", "The slab is bare and stoichiometric. A learned potential (PET-OMat) chose its cut and starting positions, from which r²SCAN relaxed it, with its middle held. A reconstruction may have been missed, and no other thickness was tried.", "The values leave out spin–orbit coupling."], "structure": {"cell": {"a": 3.018, "c": 14.001}, "sites": [["Mg", "2g", 0, 0, 0.1217], ["Mg", "2g", 0, 0, 0.3648], ["Pt", "1c", 0.5, 0.5, 0], ["Pt", "2h", 0.5, 0.5, 0.2449], ["Au", "1d", 0.5, 0.5, 0.5]], "relaxed_in": "r²SCAN", "starting_structure": "a guess, made by putting other elements into another crystal's structure, and relaxing or resizing it with learned potentials", "slab": {"atoms": 32, "thickness_A": 12.1, "surface_cell": {"a": 3.02, "b": 14.0, "gamma": 90.0}}}, "values": {"mean_surface_energy_J_per_m2": 1.65, "work_function_eV": [3.54, 4.26], "mean_tensile_surface_stress_averaged_over_directions_N_per_m": 1.4, "outer_atoms_move_out_from_slab_middle_A": [{"Mg": -0.1}, {"Pt": -0.28}]}, "ground_state": {"method": "r²SCAN", "program": "dft", "energy_above_hull_meV_per_atom": 7, "magnetic_order": "none"}, "notes_on_the_results": {"notes": ["The cut breaks 28.4 Mg–Pt (2.72 to 2.74 Å), 9.5 Mg–Au (2.85 Å), 9.5 Mg–Mg (3.02 Å), 7.1 Pt–Pt (3.02 Å) and 2.4 Au–Au (3.02 Å) bonds per nm², for the two new faces together.", "Another cut of this face gives 1.63 J/m², as the mean of its two sides.", "Another cut of this face gives 1.7 J/m²."]}, "run_times": {"this_property": ["The learned potential PET-OMat, first guess at the structure, which DFT may not use (8 atoms): 13 s on 4 vCPUs (AMD EPYC).", "The learned potential PET-OMat, screening and relaxations of candidate slabs, 4 runs (at most 112 atoms): from 19 s (1 face) to 3.2 min (15 faces) on 16 vCPUs, summing to 4.7 min.", "r²SCAN relaxation in a fixed cell (8 atoms, 144 k-points, cell with vacuum, 4 steps): 15 s on 4 vCPUs (AMD EPYC).", "r²SCAN relaxation in a fixed cell, 7 runs (cell with vacuum): from 11 s (16 atoms, 72 k-points, 3 steps) to 2.7 min (64 atoms, 24 k-points, 4 steps) on 16 vCPUs, summing to 9.3 min.", "r²SCAN single point, 4 runs (8 atoms): from 22 s (324 k-points, cell with vacuum) to 46 s (1,584 k-points) on 4 vCPUs, summing to 2.2 min.", "r²SCAN single point, 9 runs: from 18 s (16 atoms, 162 k-points, cell with vacuum) to 2.6 min (64 atoms, 36 k-points, cell with vacuum) on 16 vCPUs, summing to 9.6 min.", "Together these used 6.5 vCPU-hours.", "These runs were for 8 cuts of its faces together."]}}